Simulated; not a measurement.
{"formula": "Y6PTe3S2", "space_group": "C2/m", "property": "electric field gradients and quadrupole couplings", "method": {"name": "r²SCAN+rVV10", "program": "dft", "known_error": "In our tests on 74 crystals, 83 quadrupole couplings of various elements lay typically 10% from the measured ones, and within 25% four times in five, though small ones can be far off."}, "notes": ["The gradients are for atoms at rest. Vzz is the tensor's principal value of largest size. A coupling is the size of eQVzz/h, for the isotope's tabulated quadrupole moment Q (Stone, IAEA, INDC(NDS)-0833, 2021). A site's number counts its element's sites in the structure's order.", "Spin–orbit coupling is left out, which can move the gradients at and beside Te. In our tests it moved some heavy elements' by next to nothing, and Bi's in Bi₂Se₃ by over half."], "caution": "Some of these results are doubtful; see the notes after them.", "values": {"sites": {"Y1": {"Vzz_1e21_V_per_m2": -3.11, "asymmetry": 0.11}, "Y2": {"Vzz_1e21_V_per_m2": -3.14, "asymmetry": 0.1}, "P": {"Vzz_1e21_V_per_m2": -0.1, "asymmetry": 0.3}, "Te1": {"Vzz_1e21_V_per_m2": 7.2, "asymmetry": 0.02}, "Te2": {"Vzz_1e21_V_per_m2": 7.0, "asymmetry": 0.02}, "S": {"Vzz_1e21_V_per_m2": -0.43, "asymmetry": 0.04, "Vzz_axis": "at 58° to its shortest bond (to Y)", "isotope": "33S", "quadrupole_coupling_size_MHz": 0.717, "highest_NQR_line_MHz": 0.358}}}, "structure": {"cell": {"a": 7.06, "b": 12.226, "c": 7.359, "beta": 108.64}, "sites": [["Y", "4i", 0.2607, 0, 0.7936], ["Y", "8j", 0.2333, 0.1649, 0.2057], ["P", "2a", 0, 0, 0], ["Te", "2d", 0, 0.5, 0.5], ["Te", "4h", 0, 0.1676, 0.5], ["S", "4g", 0, 0.3336, 0]], "relaxed_in": "r²SCAN+rVV10", "starting_structure": "a calculated one from the Alexandria database"}, "ground_state": {"method": "r²SCAN+rVV10", "program": "dft", "energy_above_hull_meV_per_atom": 19, "magnetic_order": "none"}, "notes_on_the_results": {"notes": ["At S, a coarser mesh of k-points changes the gradient by 7%.", "By Löwdin's projections, S's p orbital along the axis of Vzz holds 1.58 electrons, and the two across it 1.56 each on average. These counts move charge from anions to cations, so they compare only between sites with like neighbours, and to about 0.03 electron. In our tests an imbalance of under 0.2 electron followed the gradient poorly.", "At Y1, Y2, P, Te1 and Te2, a coarser mesh of k-points may change the gradient by up to a quarter, or by 0.04 × 10²¹ V/m² where it is small."]}, "run_times": {"this_property": ["r²SCAN+rVV10 single point with electric field gradients, 2 runs (12 atoms): 16 s (288 k-points) and 25 s (648 k-points) on 16 vCPUs (AMD EPYC).", "r²SCAN+rVV10 single point (12 atoms, 288 k-points): 21 s on 16 vCPUs (AMD EPYC).", "Together these used 17 vCPU-minutes."]}}